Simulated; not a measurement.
{"formula": "RbTe3", "space_group": "C2/m", "property": "effective masses", "method": {"name": "r²SCAN+rVV10 without spin–orbit coupling or phonons, as the bare bands' conductivity masses, averaged over each edge's carriers at 300 K", "program": "The DFT code and BoltzTraP2 26.3.1", "known_error": "Our tests don't cover masses that fail their checks, or that are from a gap under 0.1 eV."}, "caution": "Some of these results are doubtful; see the notes after them.", "structure": {"cell": {"a": 11.871, "b": 10.072, "c": 6.029, "beta": 118.98}, "sites": [["Rb", "4i", 0.1998, 0, 0.0168], ["Te", "4i", 0.4389, 0, 0.7159], ["Te", "8j", 0.0991, 0.2139, 0.4335]], "relaxed_in": "r²SCAN+rVV10", "starting_structure": "a calculated one from the Alexandria database"}, "values": {"electron_mass_mₑ": null, "hole_mass_mₑ": null}, "ground_state": {"method": "r²SCAN+rVV10", "program": "dft", "energy_above_hull_meV_per_atom": 84, "magnetic_order": "none"}, "notes_on_the_results": {"notes": ["Carrier masses, by BoltzTraP2 on the DFT code's bands in r²SCAN+rVV10 without spin–orbit coupling, whose gap is 0.07 eV. They are averaged over the carriers in all of a band edge's valleys at 300 K, with one relaxation time. Below, k is in the reciprocal axes of the conventional cell. The figures in these notes are only a guide, and aren't given as values.", "Electrons, whose edge lies at the zone-boundary point k = (1, 0, 0): 0.098 mₑ along a, 3.47 along b and 5.02 normal to the ab plane, with a harmonic mean of 0.28. Their density-of-states mass, with all bands and valleys, is 1.13 mₑ. At the edge's own wavevector, the next band lies 0.93 eV higher. Among the states within 0.1 eV of the edge, that vertical distance falls to about 0.23 eV.", "Holes, whose edge lies at the zone-boundary point k = (0.5, 0.5, −0.5): 0.14 mₑ along b, 0.27 at 4° from c and 2.52 at 4° from the normal to the bc plane, with a harmonic mean of 0.27. Their density-of-states mass, with all bands and valleys, is 0.85 mₑ. At the edge's own wavevector, the next band lies 0.63 eV lower. Among the states within 0.1 eV of the edge, that vertical distance falls to about 0.50 eV.", "With a gap under 0.1 eV the masses are unsure, since a slight error in the levels could close it, or change a light mass greatly.", "The remaining notes are on the crystal's structure and ground state.", "In r²SCAN+rVV10, a gap as narrow as this crystal's is often half the real one, or less.", "Spin–orbit coupling takes the ground state's density of states at the Fermi level from 0.00 to 0.03 per eV per atom."]}, "run_times": {"this_property": ["r²SCAN+rVV10 single point with band energies, 6 runs (8 atoms, 75 k-points): from 12 s (bands at 53 k-points) to 36 s (bands at 320 k-points) on 16 vCPUs (Intel Xeon), summing to 1.9 min.", "BoltzTraP2, band interpolation and Boltzmann transport (8 atoms, 3 bands, 843 irreducible k-points): 23 s on 4 vCPUs (Intel Xeon).", "Together these used 31 vCPU-minutes."]}}